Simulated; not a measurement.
{"step": "O–H → H on another O, sought towards the channel's middle, in a cell of charge +1", "site": "one of the stack's own O atoms", "place": "6.0 Å into the amorphous Al₂O₃ from interface 1, SnO(001) under amorphous Al₂O₃", "stack": "amorphous Al₂O₃ on SnO(001)", "series": ["a proton's hop in amorphous Al₂O₃, towards the channel's middle, in a stack of amorphous Al₂O₃ on SnO(001), by its depth at interface 1, SnO(001) under amorphous Al₂O₃"], "model": "The clean cell has 221 atoms and is 10.7 × 10.7 Å in the plane. It repeats 15 Å of SnO and 13 Å of amorphous Al₂O₃, with no vacuum. The periodic stack has 15 Å of SnO(001), at its own lattice, and 13 Å of amorphous Al₂O₃, with two abrupt interfaces and no hydrogen. The glass was melted and quenched between the crystal's faces, with springs to keep the crystal whole, on the learned potential NEP89, and then annealed on the learned potential PET-MAD, while a restraint kept the layers from polarising along the normal. This one was chosen from 8 that r²SCAN+rVV10 relaxed, by their energies, gaps, built-in fields and odd coordinations. r²SCAN+rVV10 aged it by keeping whichever of 350 local disturbances lowered it, and relaxed its atoms and its period. Every Sn keeps its four O neighbours, and the outer ones' lone pairs face the glass. Three of those bond to Al, at 2.65 to 2.96 Å, and no other bond crosses. The disorder of so small a cell leaves a built-in field of about 0.2 V/nm in the SnO, in r²SCAN+rVV10. It is one model of many possible local structures.", "method": "Plane-wave PAW DFT in our DFT code, with waves that fade out about a cutoff of 510 eV and end at 561, the one k-point (¼, ¼, ¼) and 0.01 eV of Gaussian smearing. A model of springs sketched routes for this step, with its possible partners and the sides from which they meet. A learned potential followed those, and proposed 4 routes. The meta-GGA r²SCAN took a single point at each one's top, and relaxed the ends of each, with all atoms free in a fixed lattice. It ran a climbing-image nudged elastic band of five inner images on 1 of them. The screened hybrid HSE06 then relaxed that route's ends and band again. The values in the double range-separated hybrid HISS are single points on HSE06's structures. In this stack r²SCAN has rVV10 and HSE06 has D3(BJ), and the others have no dispersion. A charge's periodic images are removed by this study's own solution of Komsa and Pasquarello's model for layered dielectrics. A band edge is the bulk's in the same functional, lined up by the potential in its layer. Every functional's start, top and end were solved with a search for lower electronic states. This is one step at one site of one model, and another mechanism can be lower. The energies have no vibrations, tunnelling or temperature.", "known_errors": "Against 10 measured activation energies of H₂'s reaction with dangling bonds and of the H's loss, with zero-point terms, HSE06 was 0.35 eV off on average (16% of their size). That missed our marks, but beat predicting no change between like cases. The others' mean misses were: HISS 0.36 eV (17%), r²SCAN 0.39 eV (18%). At the Si and Ge of a channel, its barriers counted from H₂ in the gas were on average 0.33 eV too low (21%), and its energies to free an H atom 0.48 eV too high (18%). Some of the measured barriers count from H₂ dissolved in the oxide, which could move that first error by 0.1 eV (6%) either way. Those are all in Si, SiGe, SiC or SiO₂, and no other material's, passivant's or step's energy was checked. In 162 cases drawn at random, a wider search from another seed found a top over 0.1 eV lower in r²SCAN for 11, by up to 1.05 eV (65% of its barrier). In 124 cases, VASP's r²SCAN barrier on the same structures differed by 0.01 eV on average (0.9%).", "notes": ["In r²SCAN another route's end, with the products placed otherwise, lies 0.24 eV under this one's, so the barrier from there is that much higher."], "conventions": "The reaction energy is the end's less the start's. Each is this route's own local minimum, with the reactants or the products side by side, and their lowest form can lie well under it. Atoms keep their numbers in the clean stack, but for added ones and the site's own H, which follow those, and z runs across the layers. Each near atom is given in one periodic image, so a bond may cross the cell's edge. An IAO charge is an atom's charge in our DFT code's intrinsic atomic orbitals. This thin cell's gap is wider than the bulk's, so it can hold a carrier on atoms that it would leave in a thick layer.", "bonds_in_HSE06": {"broken": ["Al145–O201", "O198–H222"], "formed": ["Al110–O198", "Al126–O161", "O201–H222"]}, "barrier_eV": {"HSE06": 0.63, "HISS": 0.74, "r²SCAN": 0.59}, "reverse_barrier_eV": {"HSE06": 0.14, "HISS": 0.18, "r²SCAN": 0.13}, "reaction_energy_eV": {"HSE06": 0.49, "HISS": 0.56, "r²SCAN": 0.46}, "agreement_of_the_functionals": {"spread_of_the_barrier": "0.15 eV, or 24% of HSE06's barrier", "all_give_the_reaction_energy_one_sign": true}, "paths": {"HSE06": {"distance_along_it_angstrom": [0.0, 0.5, 1.0, 1.59, 2.01, 2.55, 3.13], "uncorrected_energy_eV": [0.0, 0.01, 0.05, 0.15, 0.31, 0.64, 0.5], "lengths_angstrom": {"Al110–O198": [2.88, 2.82, 2.75, 2.57, 2.37, 2.14, 1.97], "Al126–O161": [2.37, 2.28, 2.19, 2.09, 2.04, 2.02, 2.01], "Al145–O201": [1.93, 1.94, 1.96, 2.04, 2.25, 2.56, 2.6], "O198–H222": [0.97, 0.97, 0.97, 0.97, 1.0, 1.26, 1.79], "O201–H222": [3.35, 2.94, 2.52, 2.06, 1.74, 1.2, 0.99]}}, "r²SCAN": {"distance_along_it_angstrom": [0.0, 0.6, 1.21, 1.84, 2.44, 2.75, 3.09], "uncorrected_energy_eV": [0.0, 0.01, 0.08, 0.26, 0.59, 0.5, 0.46], "lengths_angstrom": {"Al110–O198": [2.87, 2.8, 2.68, 2.41, 2.15, 2.04, 1.97], "Al126–O161": [2.35, 2.23, 2.13, 2.04, 2.01, 2.01, 2.01], "Al145–O201": [1.94, 1.95, 1.99, 2.21, 2.57, 2.63, 2.61], "O198–H222": [0.98, 0.97, 0.97, 0.99, 1.27, 1.59, 1.82], "O201–H222": [3.28, 2.78, 2.29, 1.81, 1.21, 1.03, 0.99]}}}, "hydrogen's_vibrations_in_r²SCAN": {"moving_atoms_with_all_others_held": ["H222"], "harmonic_modes_per_cm": {"start": [474, 1104, 3395], "top": ["540i", 1296, 1628], "end": [742, 1322, 3084]}, "zero_point_energy_to_add_eV": {"barrier": {"H": -0.127, "D": -0.09}, "reverse_barrier": {"H": -0.138, "D": -0.098}, "reaction_energy": {"H": 0.011, "D": 0.008}}}, "rates": {"about": "Estimates as (kT/h) exp(−barrier/kT), with any zero-point term above, and with no entropy or tunnelling. They are for atoms that already lie as at that end, so the supply of a reactant isn't in them. A barrier under 0.15 eV has none, nor has a path with no top between its ends, or an end that is held or that lies over a dip. The isotope ratio is from the harmonic partition functions of the modes above. An error of 0.1 eV is a factor of 18 at 125 °C, and of 6 at 400 °C.", "forward at 125 °C": {"log10_per_second": {"HSE06": 6.6, "HISS": 5.2, "r²SCAN": 7.1}, "spread_in_decades": 1.9, "rate_over_that_with_D_for_every_moving_H": 3.5}, "forward at 400 °C": {"log10_per_second": {"HSE06": 9.4, "HISS": 8.6, "r²SCAN": 9.7}, "spread_in_decades": 1.1, "rate_over_that_with_D_for_every_moving_H": 2.3}}, "electrons_in_HSE06": {"gap of SnO, eV": 0.24, "start": {"iao_charges": {"H222": 0.38, "O198": -0.77, "O201": -0.93}}, "top": {"iao_charges": {"H222": 0.36, "O198": -0.8, "O201": -0.86}}, "end": {"iao_charges": {"H222": 0.38, "O198": -0.87, "O201": -0.79}}}, "ends_in_HSE06": {"start": [{"atom": "H222", "bonds_angstrom": {"O198": 0.973}}, {"atom": "O198", "bonds_angstrom": {"H222": 0.973, "Al126": 1.822, "Al122": 1.861}, "bond_angles_degrees": [92.5, 129.9, 130.0]}, {"atom": "O201", "bonds_angstrom": {"Al138": 1.745, "Al114": 1.762, "Al145": 1.933}, "bond_angles_degrees": [95.3, 116.7, 143.9]}], "end": [{"atom": "H222", "bonds_angstrom": {"O201": 0.991}}, {"atom": "O198", "bonds_angstrom": {"Al122": 1.825, "Al126": 1.912, "Al110": 1.966}, "bond_angles_degrees": [96.9, 122.2, 140.8]}, {"atom": "O201", "bonds_angstrom": {"H222": 0.991, "Al138": 1.784, "Al114": 1.8}, "bond_angles_degrees": [95.6, 106.5, 131.1]}]}, "near_atoms_in_HSE06_angstrom": {"start": {"H222": [1.03, -0.01, 1.28], "O201": [-0.35, 0.19, -1.76], "O198": [0.21, -0.23, 1.75], "O152": [-0.76, 1.73, 0.29], "Al138": [-0.32, -1.5, -1.36], "Al110": [0.99, 2.23, 0.44], "Al122": [-1.42, 0.68, 1.8], "O186": [2.03, 1.17, -0.53], "Al114": [1.2, 0.95, -2.1], "Al126": [0.55, -2.02, 1.67], "O221": [0.75, -2.22, -0.12], "O188": [-1.91, -1.72, -0.78], "O161": [2.59, -1.01, 1.0], "Al145": [-1.3, 1.85, -1.47], "O169": [0.23, 2.46, -2.33], "Al121": [-3.13, -0.44, -0.75], "O220": [-0.99, -2.67, 2.21], "Al142": [3.71, 0.24, 0.21], "O216": [-2.99, 1.09, -1.7], "O166": [0.27, -2.24, -2.83], "O215": [2.17, -0.11, -3.07], "O185": [-1.81, -0.11, 3.34], "O192": [1.36, 2.91, 2.02]}, "top, those over 0.1 Å from the start": {"H222": [0.0, 0.0, 0.0], "O201": [-0.11, -0.02, -1.2], "O198": [0.11, 0.05, 1.25], "O152": [-1.06, 1.9, 0.25], "Al138": [-0.33, -1.76, -1.27], "Al110": [0.86, 1.96, 0.65], "Al122": [-1.53, 0.72, 1.78], "Al114": [1.19, 0.89, -1.97], "Al126": [0.71, -1.76, 1.62], "O221": [0.77, -2.41, -0.08], "Al145": [-1.52, 2.09, -1.48], "O169": [0.08, 2.3, -2.31], "O220": [-0.86, -2.53, 2.17], "O166": [0.22, -2.35, -2.81], "O215": [2.07, -0.16, -3.04], "O185": [-1.7, -0.08, 3.34], "O192": [1.34, 2.85, 2.11]}, "end, those over 0.1 Å from the start": {"H222": [-0.11, 0.09, -0.37], "O201": [-0.12, -0.05, -1.35], "O198": [0.16, 0.14, 1.4], "O152": [-1.11, 1.83, 0.2], "Al138": [-0.36, -1.81, -1.28], "Al110": [0.85, 1.86, 0.73], "Al122": [-1.52, 0.71, 1.79], "Al126": [0.7, -1.68, 1.64], "O221": [0.76, -2.35, -0.07], "Al145": [-1.56, 2.12, -1.51], "O169": [0.06, 2.31, -2.32], "O220": [-0.86, -2.49, 2.17], "O166": [0.21, -2.38, -2.82], "O215": [2.07, -0.16, -3.06], "O192": [1.36, 2.83, 2.14]}}, "other_routes_in_r²SCAN": ["Its end relaxed to the start's bonds, or most of the way."], "run_times": ["r²SCAN relaxation in our DFT code (221 atoms): 80 s on 16 vCPUs (AMD EPYC).", "r²SCAN single point with a search for lower states in our DFT code, 4 runs (221 to 222 atoms): 106 to 194 s each on 16 vCPUs (AMD EPYC).", "sketches of the reaction's routes from a model of springs: 5 s on 2 vCPUs (AMD EPYC).", "searches for saddles and their ends with a learned potential, and not DFT (222 atoms): 22 s on one shared H100.", "r²SCAN single point in our DFT code, 4 runs (222 atoms): 34 to 143 s each on 16 vCPUs (AMD EPYC, Intel Xeon).", "r²SCAN relaxation of a reaction's end in our DFT code, 8 runs (222 atoms): 104 to 487 s each on 16 vCPUs (AMD EPYC, AMD EPYC 9755, Intel Xeon, Intel Xeon 6975P-C).", "r²SCAN elastic band in our DFT code (222 atoms): 849 s on 16 vCPUs (Intel Xeon).", "HSE06 relaxation in our DFT code (221 atoms): 338 s on 16 vCPUs (AMD EPYC).", "HSE06 single point with a search for lower states in our DFT code (221 atoms): 36 s on one H200.", "HSE06 relaxation of a reaction's end in our DFT code (222 atoms): 319 s on 16 vCPUs (AMD EPYC).", "HSE06 relaxation of a reaction's end in our DFT code (222 atoms): 19 s on one H100.", "HSE06 elastic band in our DFT code (222 atoms): 85 s on one H100.", "HSE06 single point with a search for lower states in our DFT code, 3 runs (222 atoms): 36 to 37 s each on one H100.", "HISS single point with a search for lower states in our DFT code, 3 runs (222 atoms): 51 s each on one H100.", "HISS single point with a search for lower states in our DFT code (221 atoms): 60 s on one H200.", "r²SCAN displacements of hydrogen in our DFT code, 3 runs (222 atoms): 142 to 228 s each on 16 vCPUs (AMD EPYC, Intel Xeon)."]}